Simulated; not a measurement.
{"material": "amorphous W₆₀B₄₀", "nominal_atomic_percent": {"B": 40.0, "W": 60.0}, "how_its_cells_were_made": "The learned potential PET-MAD-S 1.6 cooled 6 melts of about 100 atoms (starting temperature 4500 K) at 120 K/ps, with its pressure corrected to DFT's, to 45% of their starting temperature, and then to 300 K in a few ps. VASP, in r²SCAN at one k-point, without spin, then relaxed each glass's atoms and volume at 0 K. So fast a quench leaves more disorder than a real glass has, and the composition may really crystallise or unmix.", "cell": "Number 6 of 6. One cell's values scatter about the glass's.", "atoms_in_the_cell": {"B": 40, "W": 60}, "structure": {"method": "A learned potential's quench, relaxed in r²SCAN by VASP.", "cubic_cell_side_angstrom": 10.67, "positions_angstrom": {"B": [[4.41, 2.08, 5.74], [1.68, 4.88, 4.22], [3.44, 10.43, 6.96], [4.4, 5.81, 6.39], [6.39, 8.52, 8.43], [3.37, 5.03, 7.95], [1.11, 9.46, 10.54], [2.34, 8.73, 9.5], [0.15, 8.37, 4.74], [3.28, 4.0, 3.7], [8.18, 10.21, 1.52], [9.28, 2.89, 6.97], [1.48, 5.02, 7.6], [2.93, 1.47, 2.74], [10.41, 2.07, 5.89], [9.07, 9.72, 8.9], [0.54, 2.71, 1.8], [7.42, 5.08, 4.59], [2.47, 5.6, 1.33], [7.09, 1.92, 1.53], [6.48, 3.64, 1.58], [6.08, 2.25, 6.5], [10.53, 10.4, 9.72], [7.03, 7.16, 9.42], [9.92, 6.32, 6.75], [7.1, 5.74, 8.41], [6.13, 8.64, 6.69], [3.7, 10.64, 2.4], [9.41, 9.58, 6.85], [9.68, 2.6, 4.39], [3.56, 7.54, 9.94], [8.97, 4.41, 4.66], [0.72, 5.81, 8.95], [1.04, 2.1, 8.42], [3.66, 7.27, 2.33], [6.19, 1.97, 4.75], [8.04, 4.38, 9.02], [5.38, 6.88, 2.95], [7.68, 7.08, 0.44], [6.16, 0.64, 9.58]], "W": [[3.07, 0.32, 4.61], [0.45, 1.81, 10.5], [5.12, 6.85, 8.23], [5.48, 4.15, 7.83], [3.65, 5.31, 10.19], [1.94, 1.65, 6.51], [1.29, 2.5, 3.92], [10.02, 0.87, 7.84], [3.94, 8.31, 6.0], [9.19, 6.21, 9.5], [7.91, 9.17, 5.18], [2.67, 3.24, 1.42], [2.82, 3.09, 8.99], [4.51, 9.52, 9.22], [5.45, 2.61, 10.53], [5.01, 2.14, 2.78], [8.14, 4.89, 6.7], [3.4, 1.03, 0.32], [9.77, 9.19, 2.98], [6.47, 5.13, 10.46], [7.5, 2.37, 8.33], [3.08, 8.99, 1.0], [1.28, 0.17, 2.06], [8.47, 0.92, 10.37], [1.3, 7.07, 10.63], [10.21, 4.37, 2.91], [2.01, 0.13, 8.83], [7.23, 5.6, 2.44], [4.91, 9.02, 3.42], [7.23, 9.21, 10.29], [9.19, 6.67, 4.52], [1.45, 9.45, 6.44], [0.63, 4.59, 0.39], [5.74, 10.56, 1.16], [8.21, 7.64, 7.32], [1.22, 6.76, 5.73], [7.68, 3.06, 3.44], [3.57, 6.25, 4.28], [1.15, 6.67, 2.78], [4.61, 1.4, 8.09], [0.1, 4.32, 5.87], [5.49, 10.65, 5.69], [9.51, 1.38, 2.38], [0.06, 8.3, 8.38], [9.55, 6.5, 1.52], [7.24, 10.41, 7.75], [2.96, 4.02, 6.02], [2.16, 8.8, 3.69], [4.62, 4.9, 2.04], [6.29, 6.93, 5.08], [10.29, 3.81, 8.67], [8.17, 1.38, 5.72], [7.36, 8.27, 2.42], [2.48, 7.06, 8.03], [9.7, 8.86, 0.39], [5.41, 4.11, 4.92], [7.16, 0.32, 3.4], [10.59, 0.1, 4.83], [5.32, 7.48, 0.71], [8.56, 3.54, 0.54]]}}, "density": {"method": "The volume that VASP's r²SCAN gave after the learned potential's quench.", "known_error": "Against 31 measured amorphous metals it was 3% high on average, and its root-mean-square error in a change was 9%.", "g_per_cm3": 15.7}, "resistivity": {"method": "Calculated by the Kubo–Greenwood formula, in r²SCAN without spin, by our plane-wave PAW DFT code, at 500 eV on a shifted 3×3×3 mesh. The formula's delta function is broadened to a half-width of 0.1 eV at 1/e of its height. The conductivity is averaged over the axes. The structure is VASP's relaxed one, with no thermal motion, so the temperature enters only by the Fermi function. Spin–orbit coupling, localisation beyond the cell, and a real sample's impurities, voids and surfaces are left out.", "known_error": "It narrowly missed our bar on 93 measured amorphous metals with under 40% of Mn, Fe and Co. It was about 10% low on average, and the root-mean-square error of the logarithm was 26% (32% among films), against 53% for one constant. By a split made afterwards, the 71 that are based on transition metals give 21% against 28%, with 83% of clearly different pairs in the right order, where our bar is 85%. All ten that measure over 300 µΩ cm came out at 0.4 to 0.7 of that. Only one of the 93 held nitrogen, and none was a boride or phosphide of an early transition metal.", "at_300_k_microohm_cm": 166.0, "at_other_broadenings_microohm_cm": {"0.05 eV": 154.0, "0.2 eV": 168.0, "0.4 eV": 163.0}, "notes_on_the_results": {"cautions": ["Among the checked alloys that were calculated at 100 to 200 µΩ cm, one constant did as well as this method (22%), so a small difference from another such alloy may not be real."]}}, "density_of_states": {"method": "Our sums over the same levels, in r²SCAN without spin, by our plane-wave PAW DFT code, each broadened by exp(−x²/s²) with s = 0.15 eV, and counting both spins.", "known_error": "It wasn't checked against measurements. A measured Sommerfeld coefficient is larger than the bare one, by the electrons' coupling to vibrations and spins.", "at_the_fermi_level_per_ev_and_atom": 0.4}, "run_times": ["r²SCAN ground state and Kubo–Greenwood sums in our DFT code (100 atoms): 131 s on 16 vCPUs (AMD EPYC)."]}